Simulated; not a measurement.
{"formula": "Ti5CuSb2", "space_group": "I4/mcm", "property": "surface energy and work function", "of": {"face": "(1 1 0)", "termination": "half a plane of Ti2Sb2, with 2 Ti at 1.57 Å beneath it as cut"}, "method": {"name": "r²SCAN on a slab", "program": "dft", "known_error": "In our r²SCAN tests on four faces of Fe and Ni, work functions were 0.25 to 1.0 eV too low, and Fe's mean surface energy matched measurement; other magnets' are untested."}, "notes": ["Those differ slightly, which adds to the error of any difference between the runs, and can by itself fail a check.", "The slab was started in the crystal's magnetic order, and no other was tried at the face.", "The surface stress is rough: in our test on one face of a metal, it went from 0.8 to 1.9 N/m with the mesh and the thickness.", "The moments are sizes, for each element's outermost atoms, however deep those lie. Each is within a sphere whose radius is about 0.4 of its atom's shortest bond, so a change in that bond at the face changes the value by that alone.", "The cut leaves half of one plane on each side, and a face that ends in a whole plane can have very different values.", "The cut breaks 26.5 Ti–Sb (2.74 to 3.01 Å) and 26.5 Ti–Ti (3.14 to 3.34 Å) bonds per nm², for the two new faces together.", "The slab is bare and stoichiometric. A learned potential (PET-OMat) chose its cut and starting positions, from which r²SCAN relaxed it. A reconstruction may have been missed, and no other thickness was tried.", "The values leave out spin–orbit coupling."], "caution": "The crystal's structure or ground state is in some doubt; see the notes after the results.", "structure": {"cell": {"a": 10.418, "c": 5.123}, "sites": [["Ti", "4b", 0, 0.5, 0.25], ["Ti", "16k", 0.0735, 0.2135, 0], ["Cu", "4a", 0, 0, 0.25], ["Sb", "8h", 0.1641, 0.6641, 0]], "relaxed_in": "r²SCAN", "starting_structure": "a calculated one from the Materials Project", "slab": {"atoms": 64, "thickness_A": 14.7, "surface_cell": {"a": 5.12, "b": 14.73, "gamma": 90.0}}}, "values": {"surface_energy_J_per_m2": 1.35, "work_function_eV": 4.19, "tensile_surface_stress_averaged_over_directions_N_per_m": 2.4, "outer_atoms_move_out_from_slab_middle_A": {"Ti": -0.22, "Sb": 0.07}, "moment_within_spheres_of_topmost_atoms_μB": {"Ti": 0.03}, "their_moment_within_spheres_in_the_crystal_μB": {"Ti": 0.24}}, "ground_state": {"method": "r²SCAN", "program": "dft", "energy_above_hull_meV_per_atom": 17, "magnetic_order": "antiferromagnetic"}, "notes_on_the_results": {"notes": ["Another cut of this face gives 1.54 J/m², as the mean of its two sides.", "The remaining notes are on the crystal's structure and ground state.", "DFT often gives a metal weak moments that the real one lacks, so this one's may not be real."]}, "run_times": {"this_property": ["The learned potential PET-OMat, first guess at the structure, which DFT may not use (32 atoms): 9 s on 4 vCPUs (AMD EPYC).", "The learned potential PET-OMat, screening and relaxations of candidate slabs, 3 runs (at most 96 atoms): from 58 s (1 face) to 1.9 min (7 faces) on 16 vCPUs, summing to 4.1 min.", "r²SCAN relaxation in a fixed cell (32 atoms, 32 k-points, spin-polarised, cell with vacuum, 5 steps): 2.7 min on 16 vCPUs (AMD EPYC).", "r²SCAN relaxation in a fixed cell (64 atoms, 24 k-points, spin-polarised, cell with vacuum, 6 steps): 14 s on one H100 GPU.", "r²SCAN single point, 3 runs (spin-polarised): from 91 s (32 atoms, 66 k-points, cell with vacuum) to 4.7 min (64 atoms, 44 k-points, cell with vacuum) on 16 vCPUs, summing to 11 min.", "r²SCAN single point, 2 runs (32 atoms, spin-polarised): 7 s (462 k-points) and 8 s (396 k-points) on one H100 GPU.", "r²SCAN relaxation in a fixed cell (64 atoms, 24 k-points, spin-polarised, cell with vacuum, 6 steps): 5.2 min on one H100 GPU.", "r²SCAN single point (64 atoms, 44 k-points, spin-polarised, cell with vacuum): 74 min on 32 vCPUs (Intel Xeon).", "r²SCAN relaxation in a fixed cell (96 atoms, 16 k-points, spin-polarised, cell with vacuum, 6 steps): 13 min on 16 vCPUs (AMD EPYC).", "r²SCAN single point (96 atoms, 30 k-points, spin-polarised, cell with vacuum): 12 min on 16 vCPUs (AMD EPYC).", "Together these used 51 vCPU-hours and 5.6 min of an H100.", "These runs were for 4 cuts of its faces together."]}}